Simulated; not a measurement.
{"formula": "Fe3O4", "space_group": "Imma", "property": "surface energy and work function", "of": {"face": "(1 1 0)", "termination": "half a plane of Fe, with Fe2O4 at 1.04 Å beneath it as cut"}, "method": {"name": "r²SCAN on a slab", "program": "dft", "known_error": "In our r²SCAN tests on four faces of Fe and Ni, work functions were 0.25 to 1.0 eV too low, and Fe's mean surface energy matched measurement; other magnets' are untested."}, "notes": ["The slab was started in the crystal's magnetic order, and no other was tried at the face.", "The surface stress is rough: in our test on one face of a metal, it went from 0.8 to 1.9 N/m with the mesh and the thickness.", "The moments are sizes, for each element's outermost atoms, however deep those lie. Each is within a sphere whose radius is about 0.4 of its atom's shortest bond, so a change in that bond at the face changes the value by that alone.", "The cut leaves half of one plane on each side, and a face that ends in a whole plane can have very different values.", "The cut breaks 17.2 Fe–O (1.87 to 2.05 Å) bonds per nm², for the two new faces together.", "The slab's atoms weren't shaken in DFT, so any distortion that orders the orbitals at the face may have been missed. In our tests with a U on six faces whose ions have a choice of orbitals, shaking lowered two surface energies, by 12 and 23%.", "The slab is bare and stoichiometric. A learned potential (PET-OMat) chose its cut and starting positions, from which r²SCAN relaxed it, with its middle held. A reconstruction may have been missed, and no other thickness was tried.", "The remaining notes are on the crystal's structure and ground state.", "Without a U, r²SCAN can turn an insulating oxide or halide with moments into a metal.", "r²SCAN can give a metal moments that are too large, or that the real one lacks, and can choose the wrong order."], "caution": "Some of these results are doubtful; see the notes after them.", "structure": {"cell": {"a": 5.858, "b": 5.96, "c": 8.372}, "sites": [["Fe", "4a", 0, 0, 0], ["Fe", "4c", 0.25, 0.25, 0.25], ["Fe", "4e", 0, 0.25, 0.6255], ["O", "8h", 0, 0.0092, 0.2479], ["O", "8i", 0.238, 0.25, 1.0051]], "relaxed_in": "r²SCAN", "starting_structure": "a calculated one from the Materials Project", "slab": {"atoms": 84, "thickness_A": 12.5, "surface_cell": {"a": 8.36, "b": 8.37, "gamma": 90.0}}}, "values": {"surface_energy_J_per_m2": 1.16, "work_function_eV": 4.0, "tensile_surface_stress_averaged_over_directions_N_per_m": 0.7, "outer_atoms_move_out_from_slab_middle_A": {"Fe": -0.41}, "moment_within_spheres_of_topmost_atoms_μB": {"Fe": 3.15}, "their_moment_within_spheres_in_the_crystal_μB": {"Fe": 3.54}}, "measured": ["Measured on Fe3O4 (magnetite, Fd-3m): work function 5.2 eV (approximate value)."], "ground_state": {"method": "r²SCAN", "program": "dft", "energy_above_hull_meV_per_atom": 0, "magnetic_order": "ferrimagnetic"}, "notes_on_the_results": {"notes": ["Relaxing forms new Fe–O bonds of 1.98 Å in place of severed ones.", "It moves Fe atoms by up to 1.2 Å, so the values are of a face that has rearranged, and may no longer end as it was cut.", "In r²SCAN+U (U = 2.5 eV on Fe) the crystal has a gap of 0.46 eV. Here it's relaxed and cut without the U, since our slabs can't be started from the orbitals that it fills with one. The slab's d or f electrons may still have settled in other orbitals than the crystal's, which isn't checked directly.", "Another cut of this face gives 1.24 J/m², as the mean of its two sides."]}, "run_times": {"this_property": ["The learned potential PET-OMat, first guess at the structure, which DFT may not use (14 atoms): 9 s on 4 vCPUs (AMD EPYC).", "The learned potential PET-OMat, screening and relaxations of candidate slabs, 3 runs (at most 96 atoms): from 2.5 min (1 face) to 4.3 min (12 faces) on 16 vCPUs, summing to 9.9 min.", "r²SCAN relaxation in a fixed cell, 6 runs (spin-polarised, cell with vacuum): from 25 min (42 atoms, 49 k-points, 6 steps) to 3.1 h (84 atoms, 28 k-points, 8 steps) on 16 vCPUs, summing to 9.8 h.", "r²SCAN single point, 8 runs (spin-polarised): from 3.0 min (14 atoms, 1,600 k-points) to 2.4 h (84 atoms, 49 k-points, cell with vacuum) on 16 vCPUs, summing to 3.8 h.", "r²SCAN single point, 4 runs (spin-polarised): from 4.3 min (28 atoms, 840 k-points) to 68 min (84 atoms, 60 k-points, cell with vacuum) on 32 vCPUs, summing to 96 min.", "Together these used 272 vCPU-hours.", "These runs were for 6 cuts of its faces together."]}}